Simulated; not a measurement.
{"material": "GaN with Mg on 8.33% of the cation sites and Hf on 8.33% of the cation sites, stress-free", "series": ["Wurtzites with 4 Mg on cation sites and 4 Hf on cation sites, in a cell of 48 formula units, stress-free: the host changes", "GaN with 4 Mg on cation sites and 4 X on cation sites, in a cell of 48 formula units, stress-free: the element X changes", "GaN with n Mg on cation sites and n Hf on cation sites, in a cell of 48 formula units, stress-free: the number n changes", "GaN with 4 X on cation sites and 4 Hf on cation sites, in a cell of 48 formula units, stress-free: the element X changes"], "method": "Plane-wave PAW DFT in our DFT code, with static nuclei, in a neutral periodic cell of 48 formula units, Ga40Mg4Hf4N48. Structures were searched with the learned potential PET-MAD, which also proposed the steps, and relaxed on r²SCAN+rVV10's forces at the k-point (¼, ¼, ¼). Values in r²SCAN, PBEsol and LDA are each relaxed again in that functional, on its own lattice, and HSE06's are single points on the r²SCAN+rVV10 structures. Energies, gaps and charges are taken on four k-points that include Γ, after a search for lower electronic states, which also tries spin in the main method, and in the others if the gap is narrow. A gap is between the last filled and the first empty level there, a defect's included. The smooth cutoff is centred at 570 eV, or 510 eV in HSE06. The cell's size and c/a are free, and it keeps its hexagonal shape. The cations are in one fixed quasi-random arrangement. Coordinations are Hoppe's effective ones, with their weighted bond lengths. The dopants' and vacancies' sites aren't searched again in the reversed state, so it can differ in energy. Uniform reversal is a climbing elastic band on which the columns of atoms along c are held in step. The atoms are otherwise free. A barrier is its top over the starting state. That top wasn't tested for a second unstable direction, so a lower way may lie beside it. The polarisation is half the charge that a reversal moves along c, by Berry phases. Those phases, and the images' and the reversed state's energies, are at (¼, ¼, ¼). The steepest slope is the field along c at which the band's own path would run downhill throughout. Nothing is relaxed in a field, so it only estimates the intrinsic coercive field. Real films switch by nuclei and moving walls, at lower fields. The free path holds no atoms, and its barrier depends on the cell's size. It was searched with PET-MAD, on which its way between the saddles rests. The other methods have only the saddle that is highest in the main one.", "known_errors": ["The checks against measurements give mean differences, for r²SCAN+rVV10 unless another method is named. Our marks were set beforehand. A value's is in brackets, and changes between compositions or stresses have to be within 50% of their size, with 80% going the right way.", "The polarisation, against the remanent one of AlScN, AlBN, AlYN, AlGdN, GaScN and ZnMgO films: 7% off on 15 values (mark 10%); the changes are 37% off; 6 of 6 go the right way. This met our marks.", "The steepest slope of a uniform reversal's energy against its polarisation, in stress-free cells, against alloy films' coercive fields: 4.0 times as large on 9 values (mark 50%). This missed our marks. In clamped AlScN it's 6 times. Films switch by nuclei and moving walls.", "That slope's relative changes, against those of coercive fields: the changes are 39% off; 12 of 14 go the right way. This met our marks.", "Barriers have no measured values. Other dopants weren't checked, nor the effects of vacancies.", "VASP's r²SCAN+rVV10 differs by 1% on 6 barriers (of 228 meV per formula unit on average).", "In undoped crystals, on 24 barriers (of 409 meV per formula unit on average), the differences from the RPA are 3% for r²SCAN+rVV10, 4% for r²SCAN, 8% for PBEsol, 4% for LDA and 2% for HSE06.", "The free path is searched twice, the second time harder, and the lower sound one is kept. ", "Our DFT code warns that the Berry phases' mesh is coarse, but 2×2×4 k-points changed 7 polarisations by 0.2% at most.", "Another quasi-random arrangement of the dopants changed 12 uniform barriers by 4% on average, and 19 meV per formula unit at most."], "starting_state": {"r²SCAN+rVV10": {"a_A": 3.229, "c_A": 5.189, "c_over_a": 1.607, "mean_u": 0.3806, "least_and_most_buckling_of_a_column_A": [0.47, 0.67], "volume_per_cation_site_A3": 23.42, "by_element": {"Ga": {"coordination": 4.0, "bond_A": 1.949, "bader_charge_e": 1.66}, "Mg": {"coordination": 4.0, "bond_A": 2.057, "bader_charge_e": 1.7}, "Hf": {"coordination": 4.0, "bond_A": 2.04, "bader_charge_e": 2.33}, "N": {"coordination": 3.9, "bond_A": 1.964, "bader_charge_e": -1.72}}}, "gap_eV": {"r²SCAN+rVV10": 2.27, "HSE06": 3.11}}, "uniform_reversal": {"by the layered hexagonal structure": {"motion": "Each buckled layer flattens, and buckles the other way.", "barrier_meV_per_formula_unit": {"r²SCAN+rVV10": 340.4, "r²SCAN": 348.3, "PBEsol": 322.4, "LDA": 333.3, "HSE06": 343.0}, "polarisation_uC_per_cm2": {"r²SCAN+rVV10": 126.6, "r²SCAN": 126.2, "PBEsol": 126.4, "LDA": 128.9}, "steepest_slope_as_a_field_there_and_back_MV_per_cm": {"r²SCAN+rVV10": [31.4, 29.7], "r²SCAN": [31.6, 29.9], "PBEsol": [29.8, 28.1], "LDA": [31.1, 29.3]}, "reversed_state's_energy_meV_per_formula_unit": {"r²SCAN+rVV10": 3.3, "r²SCAN": 3.3, "PBEsol": 3.2, "LDA": 3.3}, "r²SCAN+rVV10": {"anions'_mean_travel_against_the_cations_A": 1.238, "effective_charge_of_an_anion_over_that_travel_e": -2.99, "images": {"charge_switched_uC_per_cm2": [0.0, 6.9, 17.5, 34.0, 58.4, 89.9, 125.4, 161.2, 193.0, 218.0, 235.0, 246.0, 253.3], "energy_meV_per_formula_unit": [0.0, 17.7, 65.7, 137.5, 225.7, 307.1, 340.7, 306.7, 225.5, 137.0, 65.7, 19.5, 3.3], "largest_force_left_eV_per_A": 0.06}}, "top": {"r²SCAN+rVV10": {"a_A": 3.361, "c_A": 4.646, "c_over_a": 1.382, "mean_u": 0.4991, "least_and_most_buckling_of_a_column_A": [0.0, 0.01], "volume_per_cation_site_A3": 22.73, "by_element": {"Ga": {"coordination": 3.7, "bond_A": 1.958, "bader_charge_e": 1.69}, "Mg": {"coordination": 4.3, "bond_A": 2.092, "bader_charge_e": 1.71}, "Hf": {"coordination": 4.5, "bond_A": 2.078, "bader_charge_e": 2.37}, "N": {"coordination": 3.8, "bond_A": 1.976, "bader_charge_e": -1.75}}}, "gap_eV": {"r²SCAN+rVV10": 1.77, "HSE06": 2.57}}}}, "lowest_free_path_found": {"search": "PET-MAD relaxed 10 paths, towards 1 reversed state. The one that was kept, by its r²SCAN+rVV10 top, began as the route by the layered hexagonal structure, taken by single columns. It has 18 high summits in PET-MAD, of which r²SCAN+rVV10 refined 1.", "barrier_meV_per_formula_unit": {"r²SCAN+rVV10": 102.7, "r²SCAN": 97.0, "PBEsol": 96.0, "LDA": 102.5, "HSE06": 93.4}, "r²SCAN+rVV10": {"barrier_eV_per_cell": 4.93, "barrier_over_the_lowest_uniform_one": 0.3, "columns_at_the_top": {"under a fifth of the way": 8, "on their way": 1, "over four fifths of the way": 15}}, "top": {"r²SCAN+rVV10": {"a_A": 3.243, "c_A": 5.262, "c_over_a": 1.623, "mean_u": 0.5378, "least_and_most_buckling_of_a_column_A": [-0.7, 0.64], "volume_per_cation_site_A3": 23.96, "by_element": {"Ga": {"coordination": 3.9, "bond_A": 1.946, "bader_charge_e": 1.66}, "Mg": {"coordination": 3.9, "bond_A": 2.053, "bader_charge_e": 1.7}, "Hf": {"coordination": 4.0, "bond_A": 2.037, "bader_charge_e": 2.34}, "N": {"coordination": 3.9, "bond_A": 1.961, "bader_charge_e": -1.72}}}, "gap_eV": {"r²SCAN+rVV10": 2.06, "HSE06": 2.89}}}, "changes": {"from": "GaN, stress-free", "the barrier to uniform reversal by the layered hexagonal structure, in meV per formula unit": {"r²SCAN+rVV10": -149.8, "r²SCAN": -147.1, "PBEsol": -145.7, "LDA": -153.7, "HSE06": -146.7, "methods_agree_on_the_sign": "yes"}, "the barrier on the lowest free path found, in meV per formula unit": {"r²SCAN+rVV10": -23.5, "r²SCAN": -23.0, "PBEsol": -22.5, "LDA": -24.1, "HSE06": -23.0, "methods_agree_on_the_sign": "yes"}, "the polarisation that reverses by the layered hexagonal structure, in μC/cm²": {"r²SCAN+rVV10": -7.6, "r²SCAN": -7.3, "PBEsol": -7.3, "LDA": -7.7, "methods_agree_on_the_sign": "yes"}}, "r²SCAN+rVV10_structure_at_the_top_by_the_layered_hexagonal_structure": {"cell_A": [[10.083, 0.0, 0.0], [0.0, 11.643, 0.0], [0.0, 0.0, 9.293]], "fractional_positions": {"Ga": "0.0038 0.9986 0.9700; 0.1682 0.2453 0.9702; 0.0005 0.1634 0.2186; 0.1671 0.4119 0.2136; 0.9949 0.9983 0.4707; 0.1618 0.2468 0.4705; 0.9995 0.1659 0.7221; 0.1623 0.4106 0.7263; 0.0034 0.5019 0.9658; 0.1649 0.7558 0.9523; 0.0043 0.6714 0.2206; 0.1659 0.9221 0.2310; 0.9974 0.5004 0.4756; 0.1626 0.7537 0.4872; 0.9994 0.6672 0.7204; 0.1643 0.9223 0.7100; 0.3310 0.9998 0.9693; 0.4972 0.2482 0.9593; 0.3336 0.1670 0.2303; 0.4964 0.4075 0.2135; 0.5049 0.2468 0.4817; 0.3325 0.1632 0.7106; 0.3324 0.4981 0.9540; 0.4982 0.7540 0.9491; 0.4988 0.9256 0.2203; 0.5035 0.7556 0.4916; 0.5022 0.9230 0.7205; 0.8335 0.2491 0.9625; 0.6640 0.1628 0.2092; 0.6701 0.9984 0.4707; 0.8309 0.2449 0.4781; 0.6664 0.1625 0.7313; 0.8370 0.4166 0.7222; 0.6644 0.5002 0.9527; 0.8394 0.7505 0.9650; 0.8353 0.9210 0.2090; 0.6681 0.4988 0.4897; 0.8365 0.7536 0.4763; 0.6735 0.6705 0.7216; 0.8342 0.9192 0.7317", "Mg": "0.3344 0.0008 0.4708; 0.5027 0.4113 0.7286; 0.3317 0.6698 0.7236; 0.6659 0.9989 0.9704", "Hf": "0.3296 0.6695 0.2145; 0.3320 0.4947 0.4856; 0.8339 0.4135 0.2193; 0.6666 0.6701 0.2202", "N": "0.0004 0.0017 0.2185; 0.1640 0.2482 0.2174; 0.9970 0.1645 0.4715; 0.1540 0.4115 0.4677; 0.9980 0.0024 0.7213; 0.1648 0.2474 0.7222; 0.9989 0.1666 0.9683; 0.1671 0.4151 0.9712; 0.0085 0.5053 0.2184; 0.1612 0.7579 0.2188; 0.9995 0.6648 0.4706; 0.1572 0.9150 0.4695; 0.0002 0.4995 0.7220; 0.1583 0.7559 0.7200; 0.0030 0.6658 0.9693; 0.1669 0.9177 0.9707; 0.3315 0.0028 0.2201; 0.5000 0.2462 0.2193; 0.3321 0.1776 0.4699; 0.5098 0.4131 0.4719; 0.3315 0.9989 0.7197; 0.5006 0.2393 0.7208; 0.3327 0.1660 0.9703; 0.4980 0.4180 0.9689; 0.3324 0.4920 0.2269; 0.4985 0.7613 0.2193; 0.3339 0.6723 0.4647; 0.5087 0.9151 0.4726; 0.3239 0.4954 0.7116; 0.5102 0.7524 0.7205; 0.3319 0.6647 0.9741; 0.4913 0.9139 0.9671; 0.6679 0.9994 0.2195; 0.8336 0.2416 0.2198; 0.6685 0.1642 0.4688; 0.8327 0.4155 0.4639; 0.6711 0.9998 0.7202; 0.8331 0.2523 0.7202; 0.6672 0.1752 0.9704; 0.8348 0.4188 0.9768; 0.6563 0.4950 0.2183; 0.8419 0.7543 0.2209; 0.6687 0.6650 0.4641; 0.8335 0.9154 0.4684; 0.6775 0.5055 0.7232; 0.8361 0.7517 0.7196; 0.6675 0.6676 0.9765; 0.8424 0.9122 0.9711"}}, "run_times": ["one route's r²SCAN+rVV10 relaxations and elastic bands in our DFT code, with starts and steps from PET-MAD (96 atoms): 466 s on 8 vCPUs (AMD EPYC).", "a search for paths with PET-MAD, and its r²SCAN+rVV10 saddles in our DFT code, 2 runs (96 atoms): 4,165 to 8,036 s each on 16 vCPUs (Intel Xeon).", "r²SCAN+rVV10 single points in our DFT code, with a search for lower electronic states and Bader charges (96 atoms): 1,064 s on 8 vCPUs (Intel Xeon).", "the phases, bands and saddle relaxed again in r²SCAN, in our DFT code, with steps from PET-MAD (96 atoms): 823 s on 8 vCPUs (Intel Xeon).", "r²SCAN single points in our DFT code, with a search for lower electronic states (96 atoms): 583 s on 8 vCPUs (Intel Xeon).", "the phases, bands and saddle relaxed again in PBEsol, in our DFT code, with steps from PET-MAD (96 atoms): 416 s on 8 vCPUs (AMD EPYC).", "PBEsol single points in our DFT code, with a search for lower electronic states (96 atoms): 130 s on 8 vCPUs (Intel Xeon).", "the phases, bands and saddle relaxed again in LDA, in our DFT code, with steps from PET-MAD (96 atoms): 555 s on 8 vCPUs (Intel Xeon).", "LDA single points in our DFT code, with a search for lower electronic states (96 atoms): 124 s on 8 vCPUs (Intel Xeon).", "HSE06 single points in our DFT code, with a search for lower electronic states (96 atoms): 1,284 s on 16 vCPUs (AMD EPYC).", "r²SCAN+rVV10 single points in our DFT code, with a search for lower electronic states and Berry phases (96 atoms): 244 s on 16 vCPUs (AMD EPYC).", "r²SCAN single points in our DFT code, with a search for lower electronic states and Berry phases (96 atoms): 1,266 s on 8 vCPUs (Intel Xeon).", "PBEsol single points in our DFT code, with a search for lower electronic states and Berry phases (96 atoms): 178 s on 8 vCPUs (Intel Xeon).", "LDA single points in our DFT code, with a search for lower electronic states and Berry phases (96 atoms): 141 s on 8 vCPUs (AMD EPYC)."]}